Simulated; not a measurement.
{"formula": "Ba2Mg3Cu2", "space_group": "C2/m", "property": "orbital make-up of the electronic states", "method": {"name": "r²SCAN, with Löwdin's projections of the states", "program": "our DFT code", "known_error": "In our tests on 61 crystals, our DFT code and VASP agreed within 0.05 eV on a centre and 1 point on a share nine times in ten, but another choice of orbitals often changes a share by 10 to 60% of itself, and typically moves a centre by 0.1 eV, or by 0.3 for an early metal's d and 0.7 for a metal's p."}, "notes": ["Our DFT code projects the states on free atoms' orbitals, made orthogonal by Löwdin's method, and our own script averages over energy, so counts and shares are approximate.", "A shell's centre is the mean energy of the middle 80% of its filled states, over all its element's atoms, and its marks are the means around their 10% and 90% points. Its count includes its share of the bonds, so a formally empty shell has one too.", "Energies are from the Fermi level, and states are counted down to −12 eV, or −17 for Ba 5p. A shell may have gaps between its marks, so its centre is a mean and needn't be a level. Weight in a distant band can pull a mark far out, and the centre too.", "Densities of states are of both spins, and are converged to about 5%, except beside narrow peaks and in dips. Those at the Fermi level are averaged over about 0.1 eV, so beside a steep edge they take in its tail.", "The empty d shell of Ba is projected on for the shares, and not for the counts.", "The d shell of Ba is wide enough to take in part of the neighbours' states, so its weight at the Fermi level can be too high.", "These states are calculated without spin–orbit coupling, which would split Ba 5p."], "caution": "Some of these results are doubtful; see the notes after them.", "values": {"filled_shells": {"Ba 5p": {"electrons_per_atom": 6.0, "centre_eV": -14.1, "lower_mark_eV": -14.4, "upper_mark_eV": -13.9}, "Cu 3d": {"electrons_per_atom": 9.9, "centre_eV": -2.88, "lower_mark_eV": -3.1, "upper_mark_eV": -2.6}}, "states_at_the_fermi_level_per_eV_per_atom": 0.6, "mean_states_per_eV_per_atom_in_ranges_from_the_fermi_level": {"−1.5 to 0 eV": 0.49, "−0.3 to 0 eV": 0.64, "0 to 0.3 eV": 0.57, "0 to 1.5 eV": 0.74}, "shares_at_the_fermi_level_percent": {"Ba 5d": 51, "Cu 3d": 3, "the rest": 46}, "states_at_the_fermi_level_per_eV_per_atom_of_its_element": {"Ba 5d": 1.06, "Cu 3d": 0.067}}, "structure": {"cell": {"a": 11.917, "b": 4.437, "c": 8.398, "beta": 118.89}, "sites": [["Ba", "4i", 0.3639, 0, 0.2286], ["Mg", "2a", 0, 0, 0], ["Mg", "4i", 0.1504, 0, 0.4261], ["Cu", "4i", 0.3667, 0, 0.7862]], "relaxed_in": "r²SCAN", "starting_structure": "a calculated one from the Alexandria database"}, "ground_state": {"method": "r²SCAN", "program": "our DFT code", "energy_above_hull_meV_per_atom": 70, "magnetic_order": "none"}, "notes_on_the_results": {"notes": ["Within 1.5 eV of the Fermi level the density of states, per eV and atom and averaged over about 0.1 eV, is highest (0.88) at +1.15 eV. Within 1.5 eV of the Fermi level it is lowest (0.39) at the lower end of that range.", "The rest of the states lies in shells that aren't named, such as most elements' outer s, or in no orbital, as between the atoms. At the Fermi level it is so large that the named shells are a poor description. Most metals' empty p shells aren't projected on, so their neighbours' counts and shares take in part of that weight."]}, "run_times": {"this_property": ["Our DFT code, r²SCAN single point with density of states, 2 runs (7 atoms, 9×9×9 k-mesh, 17×17×17 k-mesh for the density of states): 80 to 94 s each on 16 vCPUs (AMD EPYC).", "Of these, the runs added for the analysis of the shells (methods run: r²SCAN) used 25 vCPU-minutes.", "Of these, the runs added for the analysis of the Fermi level (methods run: r²SCAN) used 21 vCPU-minutes.", "A calculation may also rest on runs that weren't added for it."]}}